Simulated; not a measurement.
{"formula": "MnPd3Al2", "space_group": "P4/mmm", "property": "magnetocrystalline anisotropy and orbital moments", "method": {"name": "r²SCAN with spin–orbit coupling, in the projected form, by second variation, summed by tetrahedra", "program": "dft", "known_error": "On 20 ferromagnetic metals in our tests, given their measured structures and orders, it had the measured easy direction for 16 and the anisotropy constant within a factor of two for 10, but another order can reverse its sign. r²SCAN has no unique form for spins that can tilt. On 60 random magnets with small cells, in the DFT code but with smearing, older PAW data and coarser k-meshes, the spin–orbit part in its multicollinear form, which we trust less, differed from the projected form's by a median of 21%, and had the other sign for 6. In the projected form, second variation came within 10% of self-consistent runs for 56 of the 58 of those that had both."}, "notes": ["In the calculated order, spins are opposed in all of the Mn–Mn pairs at 3.00 Å and in none at 4.24 Å. The real crystal's pattern can be another.", "The anisotropy is for 0 K, and includes the dipolar energy. We haven't tested the orbital moments against measurements.", "The remaining notes are on the crystal's structure and ground state.", "r²SCAN can give a metal moments that are too large, or that the real one lacks, and can choose the wrong order."], "structure": {"cell": {"a": 2.997, "c": 9.672}, "sites": [["Mn", "1a", 0, 0, 0], ["Pd", "1d", 0.5, 0.5, 0.5], ["Pd", "2h", 0.5, 0.5, 0.1831], ["Al", "2g", 0, 0, 0.3369]], "relaxed_in": "r²SCAN", "starting_structure": "a calculated one from the Alexandria database"}, "values": {"anisotropy_constant_MJ_per_m3": -0.23, "anisotropy_energy_meV_per_magnetic_atom": -0.12, "easy_plane_at_right_angles_to": "c", "direction_is_clear_of_the_k_point_error": true, "orbital_moments_μB": {"spins along c": {"Mn": 0.01}, "spins along a": {"Mn": 0.011}}}, "ground_state": {"method": "r²SCAN", "program": "dft", "energy_above_hull_meV_per_atom": 18, "magnetic_order": "antiferromagnetic"}, "notes_on_the_results": {"notes": ["Spin–orbit coupling is added to the collinear state by second variation. In r²SCAN the spin moments within atomic spheres are Mn ±4.24 μB.", "The spins lie in the plane at right angles to c. Along c they cost 0.124 meV per magnetic atom more, so K = −0.228 MJ/m³, to within about 0.018 from the k-points and how they are summed.", "In meV per magnetic atom, the energy along a less that along c is made of −0.191 from spin–orbit coupling in second variation with smearing, −0.010 from removing the smearing and +0.077 from the dipolar fields between the atoms (without a sample's shape). Half the change in each element's spin–orbit energy is Mn −0.075, Pd −0.117, Al +0.000. That splits what two elements cause together equally between them, and would add up to the first part if second order were exact.", "Orbital moments are means over a site's atoms, projected on orthogonalised (Löwdin) atomic orbitals, in second variation, and positive where parallel to the atom's spin.", "The dipolar part is summed over the spin density of the run without spin–orbit coupling. It leaves out each atom's field on itself, taking an atom to be all the points that lie nearest to it.", "In its projected form, r²SCAN sees the spin density only along the direction that is being tested, so a tilt of the spins away from that direction has no exchange field.", "The finest k-mesh has 1,944 points. The directions' energies are summed on it by tetrahedra, which have no smearing but converge more slowly with the k-mesh. The density, the spin and orbital moments and the elements' shares have a Gaussian smearing of 0.1 eV. The PAW data and the cutoff, of 528 eV, are the defaults of the DFT code."]}, "run_times": {"this_property": ["r²SCAN single point (12 atoms, 243 k-points, spin-polarised): 21 s on 4 vCPUs (Intel Xeon).", "NumPy and SciPy, dipolar sum over the spin density: 9 s on 4 vCPUs (Intel Xeon).", "r²SCAN single point with force-theorem magnetic anisotropy, continued from the converged state (12 atoms, 243 k-points, 1,944-point k-mesh for the non-self-consistent bands, spin-polarised): 3.8 min on 4 vCPUs (Intel Xeon).", "Together these used 17 vCPU-minutes."]}}